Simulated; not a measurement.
{"formula": "Rh5Ga2As", "space_group": "Pbam", "property": "plasma frequency and Fermi velocity", "method": {"name": "r²SCAN", "program": "The DFT code and BoltzTraP2 26.3.1", "known_error": "In our tests on 28 metals, its plasma frequencies missed the measured ones by 13% in the median and were mostly too high, most of all in the magnets Fe and FeSn, at 1.7 and 2.6 times the measured."}, "notes": ["BoltzTraP2 interpolated the bands from 420 irreducible k-points. The sums over the Fermi surface are at 300 K, without spin–orbit coupling. The plasma frequency is Drude's, unscreened. All electrons are taken to have one mean free path λ, which isn't calculated. Correlations that make electrons heavier are left out."], "structure": {"cell": {"a": 5.455, "b": 10.184, "c": 4.015}, "sites": [["Rh", "2a", 0, 0, 0], ["Rh", "4g", 0.1374, 0.2761, 0], ["Rh", "4h", 0.1673, 0.6033, 0.5], ["Ga", "4h", 0.1122, 0.8501, 0.5], ["As", "2c", 0, 0.5, 0]], "relaxed_in": "r²SCAN", "starting_structure": "a calculated one from the Materials Project"}, "values": {"plasma_frequency_eV": 2.56, "rms_fermi_velocity_1e5_m_per_s": 2.22, "resistivity_times_mean_free_path_1e-16_ohm_m2": 18.2, "lowest_plasma_frequency_eV": 2.22, "highest_plasma_frequency_eV": 2.96, "resistivity_times_mean_free_path_along_best_axis_1e-16_ohm_m2": 14.2, "resistivity_times_mean_free_path_along_worst_axis_1e-16_ohm_m2": 22.1}, "ground_state": {"method": "r²SCAN", "program": "dft", "energy_above_hull_meV_per_atom": 12, "magnetic_order": "none"}, "notes_on_the_results": {"notes": ["The plasma frequency is 2.96 eV along c, 2.44 along a and 2.22 along b, with a root mean square of 2.56.", "The resistivity times λ is 14.2 × 10⁻¹⁶ Ω m² along c, 20.4 along a and 22.1 along b, with a harmonic mean of 18.2."]}, "run_times": {"this_property": ["r²SCAN single point with band energies, 5 runs (16 atoms, 210 k-points): from 14 s (bands at 72 k-points) to 27 s (bands at 420 k-points) on 16 vCPUs (AMD EPYC), summing to 1.8 min.", "BoltzTraP2, band interpolation and Boltzmann transport, 3 runs (16 atoms, 8 bands): from 2 s (72 irreducible k-points) to 3 s (420 irreducible k-points) on 4 vCPUs (Intel Xeon), summing to 8 s.", "Together these used 29 vCPU-minutes."]}}